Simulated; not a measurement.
{"formula": "AgIrCl2F4", "space_group": "C2/m", "property": "plasma frequency and Fermi velocity", "method": {"name": "r²SCAN", "program": "The DFT code and BoltzTraP2 26.3.1", "known_error": "In our tests on 28 metals, its plasma frequencies missed the measured ones by 13% in the median and were mostly too high, most of all in the magnets Fe and FeSn, at 1.7 and 2.6 times the measured."}, "notes": ["BoltzTraP2 interpolated the bands from 2308 irreducible k-points. The sums over the Fermi surface are at 300 K, without spin–orbit coupling. The plasma frequency is Drude's, unscreened. All electrons are taken to have one mean free path λ, which isn't calculated. Correlations that make electrons heavier are left out.", "These are the figures of the magnetic order that is given, and can change much with that order.", "The remaining notes are on the crystal's structure and ground state.", "Without a U, r²SCAN can turn an insulating oxide or halide with moments into a metal.", "The magnetic orders were compared without spin–orbit coupling, which is strong on Ir, and can change which is lowest.", "r²SCAN can give a metal moments that are too large, or that the real one lacks, and can choose the wrong order."], "caution": "The crystal's structure or ground state is in some doubt; see the notes after the results.", "structure": {"cell": {"a": 9.154, "b": 6.703, "c": 5.058, "beta": 118.6}, "sites": [["Ag", "2a", 0, 0, 0], ["Ir", "2d", 0, 0.5, 0.5], ["Cl", "4i", 0.2519, 0, 0.5087], ["F", "8j", 0.0809, 0.2966, 0.7997]], "relaxed_in": "r²SCAN", "starting_structure": "a calculated one, made by putting other elements into a structure from the Materials Project or the Crystallography Open Database and relaxing it with the learned potential PET-OMat"}, "values": {"plasma_frequency_eV": 1.36, "rms_fermi_velocity_1e5_m_per_s": 1.8, "resistivity_times_mean_free_path_1e-16_ohm_m2": 50.9, "lowest_plasma_frequency_eV": 0.77, "highest_plasma_frequency_eV": 1.91, "resistivity_times_mean_free_path_along_best_axis_1e-16_ohm_m2": 28.8, "resistivity_times_mean_free_path_along_worst_axis_1e-16_ohm_m2": 128, "spin_polarisation_of_current_percent": -95}, "ground_state": {"method": "r²SCAN", "program": "dft", "energy_above_hull_meV_per_atom": 0, "magnetic_order": "ferromagnetic", "kind_of_order_is_decided_in_this_method": false}, "notes_on_the_results": {"notes": ["The plasma frequency is 1.91 eV at 4° from the normal to the bc plane, 1.15 along b and 0.77 at 4° from c, with a root mean square of 1.36.", "The resistivity times λ is 28.8 × 10⁻¹⁶ Ω m² at 4° from the normal to the bc plane, 60.9 along b and 128 at 4° from c, with a harmonic mean of 50.9.", "The mean plasma frequency is 0.22 eV for the majority spin and 1.34 eV for the minority spin, which add in squares. In these sums the two spins have 0.03 and 0.34 states per eV and atom, with root-mean-square velocities of 1.01 and 1.85 × 10⁵ m/s. With one relaxation time, the current's spin polarisation is 95%, in favour of the minority spin.", "The remaining notes are on the crystal's structure and ground state.", "The crystal's relaxation began in space group P-1 with 8 atoms in the primitive cell, and ended within 0.03 Å of the higher symmetry of space group C2/m.", "The magnetic order is undecided, since the lowest states are too close to rank with confidence."]}, "run_times": {"this_property": ["r²SCAN single point with band energies, 7 runs (8 atoms, 768 k-points, spin-polarised): from 23 s to 36 s (both of those: bands at 769 k-points) on 16 vCPUs (AMD EPYC), summing to 3.5 min.", "BoltzTraP2, band interpolation and Boltzmann transport, 3 runs (8 atoms, 5 bands): from 5 s (290 irreducible k-points) to 27 s (2,308 irreducible k-points) on 4 vCPUs (Intel Xeon), summing to 38 s.", "Together these used 58 vCPU-minutes."]}}